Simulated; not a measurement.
{"formula": "Sr3CaPd8", "space_group": "R3m", "property": "electric field gradients and quadrupole couplings", "method": {"name": "r²SCAN", "program": "our DFT code", "known_error": "In our tests on 74 crystals, 83 quadrupole couplings of various elements lay typically 10% from the measured ones, and within 25% four times in five, though small ones can be far off."}, "notes": ["The gradients are for atoms at rest. Vzz is the tensor's principal value of largest size. A coupling is the size of eQVzz/h, for the isotope's tabulated quadrupole moment Q (Stone, IAEA, INDC(NDS)-0833, 2021). A site's number counts its element's sites in the structure's order."], "caution": "Some of these results are doubtful; see the notes after them.", "structure": {"cell": {"a": 5.525, "c": 27.055}, "sites": [["Sr", "3a", 0, 0, 0], ["Sr", "3a", 0, 0, 0.1256], ["Sr", "3a", 0, 0, 0.5019], ["Ca", "3a", 0, 0, 0.6264], ["Pd", "3a", 0, 0, 0.3131], ["Pd", "3a", 0, 0, 0.8134], ["Pd", "9b", 0.1664, 0.8336, 0.8977], ["Pd", "9b", 0.1673, 0.8327, 0.3957]], "relaxed_in": "r²SCAN", "starting_structure": "a calculated one from the Alexandria database"}, "values": {"sites": {"Sr1": {"Vzz_1e21_V_per_m2": 0.74, "asymmetry": 0.0, "isotope": "87Sr", "quadrupole_coupling_size_MHz": 5.46, "highest_NQR_line_MHz": 0.91}, "Sr2": {"Vzz_1e21_V_per_m2": 0.19, "asymmetry": 0.0, "isotope": "87Sr", "quadrupole_coupling_size_MHz": 1.41, "highest_NQR_line_MHz": 0.234}, "Sr3": {"Vzz_1e21_V_per_m2": -0.62, "asymmetry": 0.0, "isotope": "87Sr", "quadrupole_coupling_size_MHz": 4.56, "highest_NQR_line_MHz": 0.76}, "Ca": {"Vzz_1e21_V_per_m2": -0.14, "asymmetry": 0.0, "Vzz_axis": "along c (towards a neighbouring Sr)", "isotope": "43Ca", "quadrupole_coupling_size_MHz": 0.135, "highest_NQR_line_MHz": 0.029}, "Pd1": {"Vzz_1e21_V_per_m2": -10.8, "asymmetry": 0.0, "isotope": "105Pd", "quadrupole_coupling_size_MHz": 173, "highest_NQR_line_MHz": 51.8}, "Pd2": {"Vzz_1e21_V_per_m2": -12.2, "asymmetry": 0.0, "isotope": "105Pd", "quadrupole_coupling_size_MHz": 195, "highest_NQR_line_MHz": 58.5}, "Pd3": {"Vzz_1e21_V_per_m2": -11.4, "asymmetry": 0.1, "isotope": "105Pd", "quadrupole_coupling_size_MHz": 183, "highest_NQR_line_MHz": 54.7}, "Pd4": {"Vzz_1e21_V_per_m2": -11.7, "asymmetry": 0.08, "isotope": "105Pd", "quadrupole_coupling_size_MHz": 187, "highest_NQR_line_MHz": 55.9}}}, "ground_state": {"method": "r²SCAN", "program": "our DFT code", "energy_above_hull_meV_per_atom": 5, "magnetic_order": "none"}, "notes_on_the_results": {"notes": ["The gradient at Pd1, Pd2, Pd3 and Pd4 is what is left of large parts that cancel. In our repeats of gradients over 0.3 × 10²¹ V/m² that passed our other checks, our DFT code's and VASP's sizes differed by over a quarter at 3 of 36 sites of Pd and 12 of 55 of Pt.", "At Sr1, Sr2, Sr3, Pd1, Pd2, Pd3 and Pd4, a coarser mesh of k-points may change the gradient by up to a quarter, or by 0.04 × 10²¹ V/m² where it is small."]}, "run_times": {"this_property": ["Our DFT code, r²SCAN single point with electric field gradients (12 atoms, 864 k-points): 21 s on 16 vCPUs (AMD EPYC).", "Our DFT code, r²SCAN single point with electric field gradients (12 atoms, 392 k-points): 48 s on 4 vCPUs (Intel Xeon).", "Together these used 8.8 vCPU-minutes."]}}